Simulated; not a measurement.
{"formula": "K4NaCl5", "space_group": "R-3m", "property": "spin–orbit splittings at the band edges", "method": {"name": "r²SCAN with spin–orbit coupling", "program": "dft", "known_error": "In our tests on 11 semiconductors with no atom heavier than tellurium, r²SCAN's split-off energies were typically 5% under the measured ones (in Carrier and Wei, arXiv:cond-mat/0403409), while its gaps are usually too narrow, and its spin splittings have had only one test against measurement (Sakano et al., arXiv:1205.3005)."}, "notes": ["The bands, and so the gap, were made self-consistent with spin–orbit coupling, with no atom moved.", "The crystal has an inversion, which with time reversal keeps every level twofold, so no band's spins are split.", "The remaining notes are on the crystal's structure and ground state.", "The gap of a halide in r²SCAN+rVV10 is typically 25 to 35% too narrow, by our tests."], "caution": "Some of these results are doubtful; see the notes after them.", "values": {"r²SCAN_gap_without_the_coupling_eV": 5.85, "r²SCAN_gap_with_the_coupling_eV": 5.82, "valence_top_at": "Γ", "conduction_bottom_at": "Γ", "valence_spin_splitting_meV": 0, "valence_spin_splitting_coefficient_α_eV_Å": 0, "conduction_spin_splitting_meV": 0, "conduction_spin_splitting_coefficient_α_eV_Å": 0}, "structure": {"cell": {"a": 4.301, "c": 53.249}, "sites": [["K", "6c", 0, 0, 0.2014], ["K", "6c", 0, 0, 0.3958], ["Na", "3a", 0, 0, 0], ["Cl", "3b", 0, 0, 0.5], ["Cl", "6c", 0, 0, 0.0972], ["Cl", "6c", 0, 0, 0.3056]], "relaxed_in": "r²SCAN+rVV10", "starting_structure": "a calculated one from the Materials Project"}, "ground_state": {"method": "r²SCAN+rVV10", "program": "dft", "energy_above_hull_meV_per_atom": 12, "magnetic_order": "none"}, "notes_on_the_results": {"notes": ["Without the coupling, the valence edge at Γ has three levels within 50 meV. With it, the second pair of levels there lies 37 meV lower than the first, and the third 145 meV lower. The closest fit to one threefold level has a split-off energy of 120 meV. That doesn't count as a value, since without the coupling another level lies only 115 meV beyond them, and may be among those pairs.", "Without the coupling, the conduction edge isn't a threefold level that lies clear of the other bands, so it gets no split-off energy.", "The remaining notes are on the crystal's structure and ground state.", "Learned potentials relaxed some other structures of this formula and put them higher, and DFT didn't calculate them, so one may still be lower."]}, "run_times": {"this_property": ["r²SCAN single point, 2 runs (10 atoms): 9 s (49 k-points) and 22 s (169 k-points) on 4 vCPUs (Intel Xeon).", "r²SCAN single point with band energies, 2 runs (10 atoms, 49 k-points): 8 s (bands at 4 k-points) and 13 s (bands at 28 k-points) on 4 vCPUs (Intel Xeon).", "r²SCAN+SOC single point with band energies (10 atoms, 49 k-points, with a search for the band edges over many further k-points): 22 s on 16 vCPUs (Intel Xeon).", "Together these used 9.3 vCPU-minutes."]}}